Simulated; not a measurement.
{"formula": "BaYCuTe2Se", "space_group": "Cmcm", "property": "point defect", "of": {"defect": "Cu vacancy"}, "method": {"name": "r²SCAN+rVV10 supercell at one k-point, searched from several starting structures in PBEsol, corrected for its size, and set against HSE06's band edges", "program": "VASP 6.6.1, with our DFT code for the band edges and the permittivity, and pydefect 0.10.1 for the correction"}, "notes": ["Charges from +1 to −1 were calculated, in a supercell of 48 atoms whose images lie 9.8 Å apart. There, at one mean-value k-point, away from Γ, VASP relaxed seven defect structures with PBEsol, and then, with r²SCAN+rVV10, the best at each charge that the defect held. A relaxation stops, often at its first step in the second functional, once it is predicted to gain under 4 meV more in the first or 8 meV in the second, and that gain is counted. One that runs out of steps may have up to 50 meV left. The size correction (after Kumagai and Oba) uses a static permittivity of 13.5 to 15.3 by axis.", "The remaining notes are on the crystal's structure and ground state.", "r²SCAN+rVV10 puts Cu's and Ag's filled d levels too high, so such a compound's gap is typically 0.6 to 1.1 eV too narrow, and can close.", "With spin–orbit coupling a gap in r²SCAN+rVV10 is usually too narrow, so it needn't be nearer the real one than the gap without."], "structure": {"cell": {"a": 4.327, "b": 14.663, "c": 10.849}, "sites": [["Ba", "4c", 0, 0.2693, 0.25], ["Y", "4a", 0, 0, 0], ["Cu", "4c", 0, 0.5293, 0.25], ["Te", "8f", 0, 0.3595, 0.5609], ["Se", "4c", 0, 0.9383, 0.25]], "relaxed_in": "r²SCAN+rVV10", "starting_structure": "a calculated one from the Open Quantum Materials Database"}, "values": {"host_band_gap_eV": 1.27, "stable_charges": [0, -1], "transition_levels": [{"charges": "0/-1", "above_valence_band_eV": 0.03, "below_conduction_band_eV": 1.24, "kind": "shallow acceptor"}], "formation_energy_with_fermi_level_at_valence_band_top_eV": {"+1": 0.99, "0": 0.78, "-1": 0.81}, "formation_energy_with_fermi_level_in_mid_gap_eV": 0.18, "growth_for_these_energies": {"favours_the_defect": "most", "chemical_potentials_from_elements_at_0_K_eV": {"Cu": -0.13}, "in_equilibrium_with": ["solid BaYCuTe₃ from the Materials Project", "solid BaTe₂ from the Materials Project", "solid BaY₂Se₄ from the Materials Project"]}, "opposite_growth": {"chemical_potentials_from_elements_at_0_K_eV": {"Cu": 0.0}, "in_equilibrium_with": ["elemental Cu"], "adds_to_formation_energy_eV": 0.13}}, "ground_state": {"method": "r²SCAN+rVV10", "program": "our DFT code", "energy_above_hull_meV_per_atom": 0, "magnetic_order": "none"}, "notes_on_the_results": {"notes": ["Aligned by the mean electrostatic potential, HSE06's valence-band top lies 0.40 eV below r²SCAN+rVV10's, and its conduction-band bottom 0.06 eV above r²SCAN+rVV10's, whose gap is 0.80 eV with the supercell's settings. These values leave out spin–orbit coupling, which narrows the ground state's gap by 0.14 eV. Unless it is said below, a deep level stays put while those edges move, so its depth changes by that edge's shift.", "The level (0/−1) is shallow: no deeper state of its hole was found by a search that began in PBEsol, and a hydrogen-like model with a calculated band mass of 0.46 free-electron masses binds it by roughly 0.03 eV. No positive state was found to be stable in the gap (though the crossing (+1/−1) lies only 0.09 eV inside the valence band).", "At a charge of −1, its 2 nearest Se (at first 2.54 Å away) move about 0.15 Å outwards, and its 2 nearest Te (at first 2.62 Å away) move by under 0.05 Å on average.", "At a charge of +1 it or the atoms near it can rearrange, but the best such structure that was found misses being stable by 0.20 eV where it comes nearest: its 2 nearest Se (at first 2.54 Å away) move about 0.15 Å outwards, and its 2 nearest Te (at first 2.62 Å away) move about 0.65 Å inwards, and two Te have formed a bond of 2.85 Å.", "With the Fermi level less than 0.46 eV below the conduction-band bottom its energy is below zero, so it would form until it had pushed the Fermi level back."], "on_the_method": {"known_error": "This sort of defect wasn't checked systematically, but donors' levels deeper than 0.1 eV were 0.4 eV from measured ones on average, and anion vacancies' 0.6 eV; formation energies were 0.5 eV off for Schottky and Frenkel pairs, nearly all in halides, and a like calculation of neutral oxygen vacancies was 0.8 eV off."}}, "run_times": {"this_property": ["Our DFT code, r²SCAN single point, 2 runs (12 atoms): 13 s (48 k-points) and 18 s (120 k-points) on 4 vCPUs (AMD EPYC).", "Our DFT code, r²SCAN single point with band energies (12 atoms, 80 k-points, bands at 71 k-points): 13 s on 16 vCPUs (AMD EPYC).", "Our DFT code, r²SCAN single point with band energies (12 atoms, 80 k-points, bands at 15 k-points): 19 s on 4 vCPUs (AMD EPYC).", "Our DFT code, HSE06 single point with band energies (12 atoms, 60 k-points, bands at 2 k-points): 3.5 min on 16 vCPUs (Intel Xeon).", "Our DFT code, HSE06 single point (12 atoms, 60 k-points): 2.0 min on 16 vCPUs (Intel Xeon).", "Our DFT code, r²SCAN single point with band energies (12 atoms, 81 k-points, bands at 4 k-points): 17 s on 4 vCPUs (Intel Xeon).", "Our DFT code, r²SCAN DFPT Γ-point phonons, permittivity and Born charges with their ground state (12 atoms, 80 k-points, 240-point k-mesh for the density and further k-points of its own for the field's response): 2.9 min on 16 vCPUs (Intel Xeon).", "pydefect, finite-size charge corrections, 10 runs: 2 to 5 s each on 4 vCPUs (AMD EPYC), summing to 31 s.", "Its runs, timed or not, include those on the perfect crystal, and any on an element, but not those behind its hull of competing phases."]}}